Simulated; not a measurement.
{"formula": "Nd3CuSiS7", "space_group": "P6_3", "property": "refractive index and optical absorption", "method": {"name": "r²SCAN by independent particles, moved to HSE06's gap, without excitons, local fields, phonons or spin–orbit coupling", "program": "our DFT code"}, "notes": ["The 4f electrons of Nd are held in the core, so every transition from or to them is missing, and the real crystal can absorb light below these onsets.", "The onsets share the error of HSE06's gap. In our tests on 80 compounds of Cu or Ag, HSE06 missed the measured gap by 0.35 eV on average, and was usually too narrow.", "Coordinates of k are in the reciprocal axes of the conventional cell.", "The remaining notes are on the crystal's structure and ground state.", "Nd is calculated as trivalent, with its 4f electrons held in the core, so their moment and levels are left out. Its PAW file is pslibrary's, regenerated with an added f projector that was set by agreement with VASP.", "r²SCAN puts Cu's and Ag's filled d levels too high, so such a compound's gap is typically 0.6 to 1.1 eV too narrow, and can close."], "values": {"refractive_index_at_long_wavelengths": 2.55, "electronic_permittivity": 6.49, "refractive_index_at_589_nm": 2.7, "refractive_index_at_589_nm_by_polarisation": {"across c": 2.74, "along c": 2.62}, "birefringence_at_long_wavelengths": 0.086, "birefringence_at_589_nm": 0.117, "abbe_number": null, "onset_of_direct_absorption_at_1_per_μm_eV": 2.94, "onset_above_band_gap_eV": 0.41, "onset_of_direct_absorption_at_10_per_μm_eV": 3.54, "direct_absorption_at_589_nm_per_μm": 0, "efficiency_of_an_ideal_solar_cell_0.5_μm_thick_by_direct_absorption_percent": 4.9}, "structure": {"cell": {"a": 10.19, "c": 5.782}, "sites": [["Nd", "6c", 0.1246, 0.357, 0], ["Cu", "2a", 0, 0, 0.4748], ["Si", "2b", "1/3", "2/3", 0.5871], ["S", "2b", "1/3", "2/3", 0.2238], ["S", "6c", 0.087, 0.2506, 0.4844], ["S", "6c", 0.113, 0.5881, 0.7292]], "relaxed_in": "r²SCAN", "starting_structure": "a calculated one from the Materials Project"}, "ground_state": {"method": "r²SCAN", "program": "our DFT code", "energy_above_hull_meV_per_atom": 0, "magnetic_order_without_4f_moments": "none"}, "notes_on_the_results": {"notes": ["Every transition is moved up by 0.68 eV, which makes the least direct gap 2.71 eV, as in HSE06. The band gap in HSE06 is 2.53 eV, and without phonons nothing is absorbed between the two.", "The transition across r²SCAN's least direct gap, at a point near k = (0.33, 0.25, 0), is weak: its Kane energy 2|p|²/m is 0.01 eV, as a mean over polarisations (0.02 across c and 0.00 along c). The first transition at that point whose mean Kane energy is 1 eV or more lies 1.42 eV higher.", "Some polarisation reaches 1 per μm at 2.93 eV, and at 3.32 eV all of them do, a spread of 0.39 eV. By axis, it is first reached at 2.93 eV across c and 3.32 eV along c.", "Up to 10 eV, the mean ε₂, smoothed, has a peak of 10 at 7.1 eV.", "The mean index rises by 0.1370 from 656 to 486 nm, for an Abbe number of 12.4, which doesn't count, since the crystal absorbs at or near those wavelengths.", "Sunlight (AM1.5G) offers 5.8 mA/cm² above the band gap of 2.53 eV, of which a film 500 nm thick on a mirror, with no reflection at its front, absorbs 2.4 by direct transitions. With only the radiative loss of a perfect absorber with that gap, a film's efficiency would be 4.9%."], "on_the_method": {"known_error": "We have no test with 4f electrons held in the core, and in our tests on 54 other crystals with direct gaps over 1.2 eV, it missed the refractive index measured below the gap by 3% on average."}}, "run_times": {"this_property": ["Our DFT code, HSE06 single point with band energies (24 atoms, 36 k-points, bands at 4 k-points): 6.4 min on 16 vCPUs (AMD EPYC).", "Our DFT code, r²SCAN single point with independent-particle optics, 2 runs (24 atoms, 45 k-points): 54 s (1 k-point for the optics, 70 empty bands) and 9.8 min (128 empty bands) on 4 vCPUs (AMD EPYC).", "Together these used 2.4 vCPU-hours."]}}